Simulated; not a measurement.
{"formula": "NiWO4", "space_group": "P2/c", "property": "the gap and the moments in a hybrid functional", "method": {"name": "a hybrid functional, starting from the crystal as relaxed in r²SCAN+U (U = 2.4 eV on Ni and 3 eV on W)", "program": "dft", "settings": {"hybrid": "r2SCANh"}, "run_in": "r²SCANh", "as_run": ["The DFT code calculated the crystal as relaxed in r²SCAN+U, with no atom moved and in its magnetic order, in r²SCANh, which has 10% exact exchange at every range, with the rest of exchange and correlation from r²SCAN."], "in_general": "Bands and any moments are made self-consistent in the hybrid from the ground state's magnetic order, with atoms held and without spin–orbit coupling. The less a crystal screens, the more exact exchange it needs. In our tests against 125 nonmagnetic solids' measured gaps, HSE06 was mostly nearer where PBE0 gave under 5 eV, which averaged 0.5 too wide. PBE0 was nearer above. Beyond 6.5 eV both fell short. The DFT code gives the levels and the moments, and our own scripts find the band edges among them."}, "notes": ["The DFT code calculated the crystal as relaxed in r²SCAN+U, with no atom moved and in its magnetic order, in r²SCANh, which has 10% exact exchange at every range, with the rest of exchange and correlation from r²SCAN."], "structure": {"cell": {"a": 4.611, "b": 5.674, "c": 4.918, "beta": 89.97}, "sites": [["Ni", "2e", 0, 0.1581, 0.25], ["W", "2f", 0.5, 0.6799, 0.25], ["O", "4g", 0.2421, 0.1227, 0.5967], ["O", "4g", 0.2809, 0.392, 0.068]], "relaxed_in": "r²SCAN+U (U = 2.4 eV on Ni and 3 eV on W)", "starting_structure": "a measured one from the Crystallography Open Database"}, "values": {"band_gap_by_r²SCANh_in_eV": 3.55}, "notes_on_the_results": {"notes": ["Band gap (r²SCANh): 3.55 eV, indirect. The least direct gap is 3.66 eV. That is in the zone of the magnetic cell, which is twice as large as the crystal's primitive cell and folds its bands. r²SCAN+U's own gap is 3.14 eV, and its least direct gap is 3.28 eV.", "Moments in r²SCANh: Ni 1.70 (1.70 before) μB, with a net moment of 0.00 μB per formula unit."]}, "run_times": {"this_calculation": ["r²SCANh single point with band energies (24 atoms, 24 k-points, bands at 9 k-points, spin-polarised): 3.5 min on 16 vCPUs (AMD EPYC).", "PBEsol+U single point (24 atoms, 12 k-points, spin-polarised): 7 s on 4 vCPUs (Intel Xeon).", "r²SCANh single point (24 atoms, 24 k-points, spin-polarised): 1.9 min on 16 vCPUs (Intel Xeon).", "Together these used 87 vCPU-minutes."]}}